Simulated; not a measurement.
{"formula": "Na3PaI6Br2", "space_group": "C2/m", "property": "Bader charges", "method": {"name": "r²SCAN+rVV10, with Bader's analysis of the density", "program": "our DFT code", "known_error": "In our tests on over 100 crystals, our DFT code's and VASP's mean charges of an element differed by 0.01 e in the median, and by about 0.3 e at most, in perchlorates, where our DFT code's match a calculation with all the electrons."}, "notes": ["A Bader charge is not an oxidation state: in a salt it's usually smaller, and in an alloy it also counts how the atoms share the space.", "Our own script averages the atoms' charges, and gives any maximum of the density on a bond between two like atoms of a non-metal or metalloid to those atoms.", "The values leave out spin–orbit coupling.", "The remaining notes are on the crystal's structure and ground state.", "Few compounds of Pa have been made, so a missing competing phase is likelier than usual.", "Where empty 5f levels set the gap, that in r²SCAN+rVV10 can be far narrower than a hybrid functional's, and we haven't tested it against measurement.", "With spin–orbit coupling a gap in r²SCAN+rVV10 is usually too narrow, so it needn't be nearer the real one than the gap without."], "values": {"mean_charges_e": {"Na": 0.87, "Pa": 2.16, "I": -0.51, "Br": -0.85}, "mean_basin_volumes_Å3": {"Na": 10.3, "Pa": 20.9, "I": 51.8, "Br": 46.8}}, "structure": {"cell": {"a": 15.944, "b": 8.425, "c": 7.214, "beta": 107.06}, "sites": [["Na", "2a", 0, 0, 0], ["Na", "4f", 0.25, 0.25, 0.5], ["Pa", "2d", 0, 0.5, 0.5], ["I", "4i", 0.3861, 0, 0.7578], ["I", "8j", 0.107, 0.2518, 0.7479], ["Br", "4i", 0.1607, 0, 0.2732]], "relaxed_in": "r²SCAN+rVV10", "starting_structure": "a calculated one from the Alexandria database"}, "ground_state": {"method": "r²SCAN+rVV10", "program": "our DFT code", "energy_above_hull_meV_per_atom": 77, "magnetic_order": "none"}, "run_times": {"this_property": ["Our DFT code, r²SCAN+rVV10 single point with Bader charges (12 atoms, 84 k-points): 42 s on 16 vCPUs (Intel Xeon)."]}}